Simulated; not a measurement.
{"material": "amorphous SiO₂/largely crystalline HfO₂ with an oxide layer of 50% Ag and 50% Ge", "family": "dipole layers between amorphous silica and largely crystalline hafnia", "design": {"dopant": "Ag", "codopant": "Ge", "share": 50}, "added_cations_1e14_per_cm2": {"Ag": 3.63, "Ge": 3.63}, "method": "Learned potentials made this structure. NEP89 quenched the two films, and PET-MAD relaxed them, and then, with every mass set to 25 u, melted the middle of the stack at 5000 K, held it at 3200 K for 4.5 ps, cooled it to 1400 K in 9 ps and then to 100 K, and relaxed it. r²SCAN at 500 eV (PAW, Γ point, dipole correction) then relaxed it for up to 12 steps, towards 0.12 eV/Å. Atoms tagged 0 stayed where the potentials put them, and those tagged 2 moved as one body. The undoped stacks' and crystalline oxides' values were calculated beforehand in the DFT code, with the same PAW files. A threshold shift is the vacuum step of a blank, which is the same stack with a layer of HfO₂, less this stack's.", "check_against_measurements": "This method missed its check: for six elements, differences between mean shifts were 0.32 V off, where 0.25 was allowed and predicting no change gives 0.44. That supports a large change's direction, and not its size. The other quantities are unchecked. No measured shift was compared for Ag. No measured shift was compared for Ge.", "limits": "There is no silicon channel, gate metal or fixed charge, and the layer was put at the interface by hand. The potentials have no explicit long-range electrostatics. PET-MAD's energies favour large dipoles more than r²SCAN's do, so it probably exaggerates differences between layers. The slab's free faces can set its gap. The melt's height is fixed by an assumed volume for each oxide, which the added thickness mostly repeats.", "note": "This is one small glass. Its step scatters from glass to glass by 0.6 to 1.2 V, depending on the layer, so only the mean of many is a prediction. A state's shares are as the DFT code divides it among the atoms, and another division would give other shares.", "zero_of_the_shifts": "The blank only adds HfO₂ to HfO₂, which should shift nothing, yet its vacuum step lies 0.26 ± 0.05 V from that of the stack with no layer, for an unknown cause. So the zero of these shifts is unsure by about that much, and those from the blank were mostly more negative than the measured ones.", "threshold_shift_of_all_cells_V": {"mean": -0.768, "standard_error": 0.079, "cells": 123, "mean_from_the_stack_with_no_layer": -0.512}, "r2SCAN": {"vacuum_step_hafnia_less_silica_eV": 0.018, "slab_gap_eV": 2.547, "highest_filled_state_shares": {"O": 0.53, "Si": 0.0, "Hf": 0.03, "Ge": 0.0, "Ag": 0.43}, "lowest_empty_state_shares": {"O": 0.48, "Si": 0.06, "Hf": 0.03, "Ge": 0.03, "Ag": 0.39}, "threshold_shift_V": -0.987, "largest_force_left_eV_per_angstrom": 0.067, "dopants": {"Ag": {"effective_coordination_number": 3.12, "oxygen_bond_angstrom": 2.362, "share_of_its_oxygens_on_Si": 0.46, "share_of_its_oxygens_on_Hf": 0.62}, "Ge": {"effective_coordination_number": 4.53, "oxygen_bond_angstrom": 1.819, "share_of_its_oxygens_on_Si": 0.22, "share_of_its_oxygens_on_Hf": 0.78}}, "Si_O_Si_bridges": 43, "oxygens_on_one_Si": 10, "O_O_bonds": 0}, "structure_from_the_learned_potentials": {"cell_angstrom": [10.5, 10.5, 29.0], "elements": "O O O Si O O Si O O Si Si Si O O Si Si O Si O Si O Si Si Si O O Si O Si O O O Si Si O O Si O O Si O O Si O O O O O O O O O O Si O Si Si O O Si O O O O O O O O Si O O O O Hf Hf O O O O O O O O Hf Hf O O Hf O O O Hf O O O O Hf Hf O O O O Hf O Hf O O O Hf O Hf Hf O O O O O Hf Hf Hf O O O Hf Hf O O Hf O Hf O O O Hf O Hf O O O O Hf O Hf O O O Ge Ge O O O Ge O Ag Ag Ag O Ge Ag O O O", "tags": "011011110011110001000010000011011101011110111101000011001110011110001010212112212221211212111111112222111222212212111221122122111222221121122211111111111111111111", "positions_angstrom": [[9.99, 1.163, 5.411], [6.764, 1.284, 10.921], [7.936, 9.484, 17.464], [6.334, 0.602, 7.201], [0.078, 8.545, 9.296], [8.922, 7.583, 12.07], [8.078, 2.252, 10.846], [2.72, 9.047, 10.024], [8.33, 4.993, 7.904], [7.31, 4.896, 9.168], [0.053, 1.862, 9.361], [4.318, 8.535, 9.945], [8.015, 9.451, 10.668], [0.318, 3.096, 10.41], [10.016, 8.405, 7.792], [2.273, 7.023, 7.021], [2.165, 5.665, 6.123], [8.12, 6.238, 11.606], [5.89, 4.426, 8.487], [10.462, 2.546, 6.2], [2.137, 4.033, 8.192], [7.879, 7.685, 5.978], [3.098, 4.329, 12.03], [8.198, 4.75, 6.287], [9.816, 9.944, 7.291], [5.176, 10.099, 6.649], [4.969, 8.501, 6.871], [7.59, 0.715, 6.183], [2.596, 4.792, 16.224], [7.578, 6.22, 10.048], [8.616, 7.689, 7.415], [4.093, 5.428, 12.7], [0.271, 4.552, 11.203], [9.217, 9.136, 11.743], [2.608, 6.528, 8.546], [7.667, 3.656, 10.186], [9.007, 10.452, 5.966], [1.462, 4.536, 12.316], [3.235, 4.633, 10.419], [6.781, 10.35, 10.148], [2.818, 1.049, 15.092], [3.49, 7.952, 6.427], [5.096, 6.684, 12.444], [8.944, 10.106, 13.031], [9.068, 1.418, 9.858], [2.285, 3.562, 15.163], [8.546, 9.016, 5.214], [8.714, 2.372, 12.336], [6.987, 0.029, 8.566], [0.841, 7.789, 7.07], [8.214, 6.169, 5.444], [1.482, 3.083, 5.84], [4.663, 7.344, 10.973], [1.556, 2.078, 15.096], [6.249, 7.796, 6.133], [5.566, 3.624, 7.088], [2.199, 5.181, 9.325], [6.693, 6.151, 12.402], [0.314, 9.457, 11.498], [2.477, 4.132, 6.608], [10.492, 2.224, 7.783], [0.611, 1.861, 16.393], [5.232, 9.84, 10.472], [1.08, 0.597, 9.587], [4.87, 7.708, 13.637], [5.664, 2.043, 7.401], [4.088, 3.887, 6.46], [4.992, 8.235, 8.46], [1.128, 9.533, 10.075], [6.736, 4.058, 6.04], [0.77, 5.551, 10.013], [9.41, 3.754, 5.857], [3.535, 0.448, 21.772], [6.423, 2.322, 18.219], [2.123, 5.705, 22.257], [1.259, 5.644, 16.435], [7.617, 5.542, 20.244], [8.744, 2.207, 23.736], [8.746, 9.202, 23.738], [2.433, 9.339, 19.998], [1.008, 0.456, 21.972], [6.259, 3.957, 21.972], [0.686, 9.206, 23.784], [4.891, 7.569, 15.711], [10.039, 0.455, 23.364], [7.732, 4.154, 18.193], [8.334, 1.497, 17.938], [2.124, 9.205, 22.257], [0.102, 3.913, 18.298], [8.744, 5.707, 23.739], [0.195, 9.341, 16.457], [9.082, 3.889, 19.71], [2.343, 7.473, 18.195], [10.092, 5.707, 19.968], [7.588, 9.229, 20.032], [7.289, 7.094, 18.412], [9.004, 0.521, 19.709], [1.124, 2.229, 18.461], [8.787, 7.45, 21.779], [3.494, 9.203, 23.73], [8.787, 0.451, 21.781], [0.685, 2.206, 23.785], [0.963, 8.999, 18.32], [5.218, 1.913, 16.456], [1.048, 5.753, 18.443], [6.26, 0.458, 21.971], [3.534, 3.952, 21.774], [1.006, 3.955, 21.969], [4.787, 7.455, 23.359], [2.423, 5.619, 20.048], [7.375, 9.206, 22.264], [2.122, 2.206, 22.256], [10.212, 2.164, 20.035], [5.933, 2.206, 23.785], [3.612, 2.899, 12.506], [6.76, 7.328, 15.592], [7.595, 2.191, 20.151], [4.787, 0.454, 23.357], [10.039, 3.955, 23.363], [3.842, 4.037, 19.572], [2.449, 2.289, 20.0], [1.009, 7.455, 21.971], [6.26, 7.457, 21.974], [3.792, 7.574, 19.6], [4.787, 3.955, 23.358], [5.934, 5.705, 23.786], [9.323, 5.098, 11.755], [9.326, 0.271, 16.631], [5.013, 9.125, 20.047], [7.374, 2.206, 22.264], [3.492, 2.204, 23.727], [3.494, 5.707, 23.728], [0.687, 5.704, 23.783], [10.039, 7.454, 23.363], [4.932, 2.27, 19.673], [8.937, 7.393, 19.681], [3.536, 7.451, 21.772], [2.68, 4.027, 17.798], [10.255, 7.315, 18.085], [8.784, 3.954, 21.781], [7.374, 5.706, 22.266], [5.934, 9.208, 23.785], [4.026, 0.389, 19.687], [10.095, 9.099, 19.857], [3.0, 0.544, 17.853], [5.034, 8.03, 17.853], [6.528, 5.48, 18.794], [9.415, 1.29, 13.53], [4.985, 5.882, 19.767], [5.377, 4.201, 18.139], [0.134, 0.444, 18.377], [4.015, 0.591, 16.342], [8.558, 1.18, 15.013], [4.196, 1.103, 11.586], [7.328, 9.168, 14.522], [4.772, 2.897, 14.441], [5.765, 0.272, 18.427], [6.428, 9.058, 18.546], [8.892, 7.524, 16.193], [4.608, 9.597, 15.725], [0.591, 1.771, 13.766], [3.884, 5.722, 15.903]]}, "structure_after_r2SCAN": {"cell_angstrom": [10.5, 10.5, 29.0], "elements": "O O O Si O O Si O O Si Si Si O O Si Si O Si O Si O Si Si Si O O Si O Si O O O Si Si O O Si O O Si O O Si O O O O O O O O O O Si O Si Si O O Si O O O O O O O O Si O O O O Hf Hf O O O O O O O O Hf Hf O O Hf O O O Hf O O O O Hf Hf O O O O Hf O Hf O O O Hf O Hf Hf O O O O O Hf Hf Hf O O O Hf Hf O O Hf O Hf O O O Hf O Hf O O O O Hf O Hf O O O Ge Ge O O O Ge O Ag Ag Ag O Ge Ag O O O", "tags": "011011110011110001000010000011011101011110111101000011001110011110001010212112212221211212111111112222111222212212111221122122111222221121122211111111111111111111", "positions_angstrom": [[9.99, 1.163, 5.411], [6.704, 1.28, 10.879], [7.475, 9.478, 17.347], [6.334, 0.602, 7.201], [0.062, 8.54, 9.295], [8.892, 7.577, 12.072], [8.022, 2.242, 10.824], [2.692, 9.046, 10.02], [8.33, 4.993, 7.904], [7.31, 4.896, 9.168], [0.028, 1.862, 9.37], [4.289, 8.522, 9.941], [7.981, 9.439, 10.666], [0.294, 3.097, 10.411], [10.016, 8.405, 7.792], [2.273, 7.023, 7.021], [2.165, 5.665, 6.123], [8.078, 6.243, 11.615], [5.89, 4.426, 8.487], [10.462, 2.546, 6.2], [2.137, 4.033, 8.192], [7.879, 7.685, 5.978], [3.051, 4.337, 12.026], [8.198, 4.75, 6.287], [9.816, 9.944, 7.291], [5.176, 10.099, 6.649], [4.969, 8.501, 6.871], [7.59, 0.715, 6.183], [2.215, 4.832, 16.212], [7.554, 6.22, 10.048], [8.616, 7.689, 7.415], [4.067, 5.413, 12.7], [0.231, 4.562, 11.193], [9.17, 9.135, 11.765], [2.608, 6.528, 8.546], [7.653, 3.648, 10.158], [9.007, 10.452, 5.966], [1.425, 4.573, 12.299], [3.204, 4.647, 10.42], [6.749, 10.332, 10.142], [2.508, 1.058, 15.094], [3.49, 7.952, 6.427], [5.035, 6.696, 12.441], [8.846, 10.094, 13.034], [9.037, 1.42, 9.847], [1.986, 3.589, 15.15], [8.546, 9.016, 5.214], [8.581, 2.374, 12.327], [6.987, 0.029, 8.566], [0.841, 7.789, 7.07], [8.214, 6.169, 5.444], [1.482, 3.083, 5.84], [4.619, 7.315, 10.944], [1.269, 2.103, 15.116], [6.249, 7.796, 6.133], [5.566, 3.624, 7.088], [2.173, 5.184, 9.324], [6.642, 6.194, 12.401], [0.263, 9.463, 11.5], [2.477, 4.132, 6.608], [10.492, 2.224, 7.783], [0.288, 1.911, 16.382], [5.208, 9.816, 10.466], [1.051, 0.594, 9.592], [4.729, 7.757, 13.58], [5.664, 2.043, 7.401], [4.088, 3.887, 6.46], [4.992, 8.235, 8.46], [1.096, 9.532, 10.092], [6.736, 4.058, 6.04], [0.728, 5.541, 9.978], [9.41, 3.754, 5.857], [3.091, 0.47, 21.749], [6.019, 2.34, 18.232], [1.679, 5.726, 22.234], [0.854, 5.654, 16.4], [7.183, 5.555, 20.22], [8.3, 2.228, 23.713], [8.302, 9.224, 23.715], [1.995, 9.368, 19.969], [0.564, 0.477, 21.948], [5.815, 3.978, 21.949], [0.242, 9.227, 23.76], [4.563, 7.568, 15.693], [9.596, 0.476, 23.341], [7.321, 4.169, 18.172], [7.919, 1.488, 17.924], [1.68, 9.226, 22.234], [-0.318, 3.936, 18.284], [8.301, 5.728, 23.716], [-0.22, 9.359, 16.433], [8.661, 3.918, 19.694], [1.92, 7.49, 18.176], [9.666, 5.732, 19.948], [7.16, 9.258, 19.975], [6.869, 7.116, 18.4], [8.601, 0.553, 19.706], [0.694, 2.25, 18.447], [8.343, 7.471, 21.756], [3.05, 9.224, 23.707], [8.344, 0.472, 21.758], [0.241, 2.227, 23.762], [0.543, 9.018, 18.309], [4.86, 1.912, 16.462], [0.628, 5.772, 18.422], [5.816, 0.479, 21.948], [3.09, 3.974, 21.751], [0.562, 3.976, 21.946], [4.343, 7.476, 23.336], [1.991, 5.631, 20.027], [6.931, 9.227, 22.241], [1.678, 2.227, 22.233], [9.791, 2.19, 20.019], [5.489, 2.227, 23.762], [3.527, 2.888, 12.474], [6.41, 7.241, 15.612], [7.174, 2.212, 20.128], [4.343, 0.475, 23.334], [9.596, 3.976, 23.34], [3.422, 4.051, 19.565], [2.025, 2.312, 19.967], [0.565, 7.476, 21.948], [5.816, 7.478, 21.95], [3.371, 7.593, 19.582], [4.343, 3.976, 23.335], [5.49, 5.726, 23.763], [9.282, 5.099, 11.741], [8.89, 0.256, 16.622], [4.577, 9.134, 20.035], [6.93, 2.228, 22.24], [3.048, 2.224, 23.704], [3.05, 5.728, 23.705], [0.243, 5.725, 23.76], [9.595, 7.476, 23.34], [4.508, 2.281, 19.664], [8.507, 7.414, 19.658], [3.092, 7.472, 21.749], [2.283, 4.074, 17.777], [9.834, 7.336, 18.072], [8.34, 3.975, 21.758], [6.93, 5.727, 22.242], [5.49, 9.229, 23.762], [3.61, 0.397, 19.68], [9.66, 9.124, 19.833], [2.632, 0.522, 17.825], [4.622, 8.056, 17.812], [6.107, 5.501, 18.763], [9.204, 1.281, 13.548], [4.561, 5.912, 19.739], [4.962, 4.207, 18.137], [-0.29, 0.461, 18.344], [3.682, 0.573, 16.347], [8.232, 1.172, 14.957], [4.174, 1.103, 11.588], [6.995, 9.159, 14.533], [4.504, 2.897, 14.489], [5.35, 0.281, 18.409], [6.023, 9.075, 18.49], [8.552, 7.449, 16.103], [4.295, 9.604, 15.675], [0.354, 1.803, 13.764], [3.49, 5.778, 15.881]]}, "run_times": ["melt and quench of 2 cells with the learned potential PET-MAD, 64 runs (162 atoms): 2,078 to 6,622 s each on 4 vCPUs (AMD EPYC, Intel Xeon).", "r²SCAN relaxation, 127 runs (162 atoms): 109 to 910 s each on 16 vCPUs (AMD EPYC, Intel Xeon).", "HSE06 single point, 3 runs (162 atoms): 580 to 706 s each on 16 vCPUs (AMD EPYC)."]}